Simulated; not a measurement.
{"formula": "VO2(IO3)", "space_group": "Cc", "property": "refractive index and optical absorption", "method": {"name": "r²SCAN+rVV10 by independent particles, moved to HSE06's gap, without excitons, local fields, phonons or spin–orbit coupling", "program": "dft", "known_error": "In our tests on 54 crystals with direct gaps over 1.2 eV, it missed the refractive index measured below the gap by 3% on average, while Abbe numbers were about a quarter too high, and absorption near the edge was often only half the measured."}, "notes": ["If p, d or f levels of I form a band edge, spin–orbit coupling mixes them, which can brighten a weak or forbidden transition, though not one that parity forbids, and can shrink the spread between polarisations.", "The onsets share the error of HSE06's gap. In our tests on 25 oxides of early transition metals to which it gave 2 to 4 eV, HSE06 missed the measured gap, mostly an edge of absorption, by 0.4 eV on average, and was usually too wide.", "Coordinates of k are in the reciprocal axes of the conventional cell.", "The remaining notes are on the crystal's structure and ground state.", "In our tests on thirteen oxides of pentavalent V, the gap in r²SCAN was from 13% narrower than the measured one to 30% wider, and more often wider."], "caution": "The crystal's structure or ground state is in some doubt; see the notes after the results.", "structure": {"cell": {"a": 9.122, "b": 6.376, "c": 7.076, "beta": 112.68}, "sites": [["V", "4a", 0, -0.0047, 0], ["I", "4a", 0.0039, 0.4857, 0.2302], ["O", "4a", 0.0417, 0.0603, 0.7522], ["O", "4a", 0.0402, 0.2934, 0.052], ["O", "4a", 0.0351, 0.2954, 0.4444], ["O", "4a", 0.311, 0.497, 0.3999], ["O", "4a", 0.2944, -0.0066, 0.1232]], "relaxed_in": "r²SCAN+rVV10", "starting_structure": "a calculated one from the Alexandria database"}, "values": {"refractive_index_at_long_wavelengths": 2.25, "electronic_permittivity": 5.06, "refractive_index_at_589_nm": 2.36, "refractive_index_at_589_nm_by_polarisation": {"along b": 2.2, "at 7° from a": 2.29, "nearly perpendicular to the ab plane": 2.57}, "birefringence_at_long_wavelengths": 0.317, "birefringence_at_589_nm": 0.375, "abbe_number": 15, "onset_of_direct_absorption_at_1_per_μm_eV": 3.5, "onset_above_band_gap_eV": 0.17, "onset_of_direct_absorption_at_10_per_μm_eV": 3.57, "direct_absorption_at_589_nm_per_μm": 0, "efficiency_of_an_ideal_solar_cell_0.5_μm_thick_by_direct_absorption_percent": 1.5}, "ground_state": {"method": "r²SCAN+rVV10", "program": "dft", "energy_above_hull_meV_per_atom": 33, "magnetic_order": "none"}, "notes_on_the_results": {"notes": ["Every transition is moved up by 1.14 eV, which makes the least direct gap 3.33 eV, as in HSE06. That is also its band gap.", "The transition across r²SCAN+rVV10's least direct gap, at the zone-boundary point k = (0.5, 0.5, 0), is weak: its Kane energy 2|p|²/m is 0.05 eV, as a mean over polarisations. The first transition at that point whose mean Kane energy is 1 eV or more lies 0.20 eV higher.", "Some polarisation reaches 1 per μm at 3.43 eV, and at 3.80 eV all of them do, a spread of 0.38 eV. The first polarisation lies at 8° from c and the last nearly perpendicular to the bc plane, 88° apart.", "Up to 10 eV, the mean ε₂, smoothed by 0.1 eV, has peaks of 6.3 at 5.1 eV, 6.9 at 5.9 eV and 6.4 at 6.8 eV.", "The remaining notes are on the crystal's structure and ground state.", "The crystal's relaxation moved far from the starting structure.", "The crystal's strongest bonds, judged by their lengths, formed chains before its relaxation, and now form a three-dimensional network."]}, "run_times": {"this_property": ["HSE06 single point with band energies (14 atoms, 48 k-points, bands at 5 k-points): 13 s on 16 vCPUs (AMD EPYC).", "r²SCAN+rVV10 single point with independent-particle optics (14 atoms, 84 k-points, 42-point k-mesh for the optics, 112 bands, k·p interpolation between the k-points): 2.3 min on 4 vCPUs (Intel Xeon).", "r²SCAN+rVV10 single point with independent-particle optics (14 atoms, 84 k-points, 1 k-point for the optics, 31 empty bands): 77 s on 4 vCPUs (Intel Xeon).", "Together these used 18 vCPU-minutes."]}}